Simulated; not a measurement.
{"material": "Ni on ZnO(000-1)", "family": "contacts to zinc oxide and gallium oxide", "design": {"semiconductor": "ZnO", "face": "(000-1)", "contact": "Ni"}, "name": "Ni on ZnO(000-1)", "semiconductor": "ZnO", "semiconductor_face": "(000-1)", "contact": "Ni", "contact_structure": "fcc", "contact_space_group": "Fm-3m", "spin": "collinear, started from parallel moments", "terminating_element": null, "segregated_element": null, "method": "Periodic cells of alternating semiconductor and contact, each with two interfaces and its own orientation of the contact, which takes the strain. The learned potential PET-MAD chose each cell's endings and arrangement. Our DFT code then relaxed all but the semiconductor's middle in r²SCAN (PAW, 480 eV). A barrier joins r²SCAN's Fermi level to the bulk's HSE06 band edges through the electrostatic potential in that middle, with spin–orbit coupling in the valence edge. It is the named face's, and the interface energy is the mean of that face's and the opposite one's. The interface energy is against the bulk semiconductor and the strained contact, whose strain energy is r²SCAN's, at the chemical potentials given, which are in the middle of any range that is left free, and against the pure element for any added atoms. What any stress in that crystal adds to their difference is taken out. The comparison with measurements doesn't test that strain energy. The interface energy with no reservoir has each cell at the potentials that favour it least, of those that the two crystals allow. A relaxation has settled once its forces are under 0.12 eV/Å and the next step promises under 0.03 eV, or once they are under 0.35 eV/Å and two steps have gained under 0.03 eV.", "check_against_measurements": {"summary": "This method failed its comparison with measurements on such contacts. Against published electron barriers of 28 contacts on ZnO and β-Ga₂O₃, it was 0.57 eV off (root mean square), and 0.28 eV too low on average. The difference between two contacts was 0.75 eV off, which is worse than the 0.25 eV of predicting none, as it makes barriers vary with the metal far more than measured ones do. Compounds and interface energies are unchecked. That comparison came before the search was made to favour stoichiometric faces, and a rerun of most of its cases was still worse than predicting none. The calculated gaps of ZnO and β-Ga₂O₃ are only 2.50 and 4.19 eV, against a measured 3.35 (as quoted in Allen's thesis, University of Canterbury, 2008) and 4.88 (as quoted by Mock et al., Physical Review B 96, 245205, 2017), so hole barriers are probably too low. So these values are this method's, and aren't known to be a real contact's.", "properties": {}}, "notes": ["on this polar face the barrier is rough, as the potential's slope in the semiconductor's middle is followed in a straight line to the face", "every interface is clean and at 0 K; the search lets the outer 3 to 4 Å of each crystal mix, which for a reactive metal can take up most or all of the contact, as that may be only 11 Å thick", "the search is short and can miss the lowest arrangement, and the barriers have no image lowering or band bending", "the k-mesh is shifted to leave out the zone's centre, so states at a band's very edge aren't sampled; a negative barrier means that the Fermi level lies in the band, and its size is rough", "VASP supplied the band edges' small steps from the k-mesh to the true extrema, and the spin–orbit shift", "in choosing the cells, any more or less O than a stoichiometric face has was priced at whichever end of the semiconductor's range of chemical potentials favours it least", "the search could add or remove outer atoms, so the element that meets the contact needn't be the one that usually ends this face"], "caution": "Some of these results are doubtful; see the notes after them.", "electron_barrier_eV": -0.11, "hole_barrier_eV": 2.61, "hse06_band_gap_eV": 2.5, "interface_energy_J_per_m2": 1.71, "interface_energy_with_no_reservoir_J_per_m2": 1.71, "values_are": "means over the cells", "cells_without_a_result": 0, "barrier_standard_error_eV": 0.19, "barrier_standard_error_is": "from the 0.27 eV by which such a contact's cells usually scatter", "chemical_potentials_against_the_elements_eV": {"Zn": -1.64, "O": -1.64, "Ni": 0.0}, "cells": [{"contact_face": "(111)", "contact_strains_percent": [0.6, 0.6], "area_angstrom2": 63.6, "formula": "Ni84O63Zn63", "electron_barrier_eV": -0.21, "hole_barrier_eV": 2.71, "interface_energy_J_per_m2": 1.7, "rough_electron_barrier_at_the_opposite_face_eV": 0.71, "k_mesh": [4, 4, 1], "largest_force_eV_per_angstrom": 0.078, "relaxation_settled": true, "thickest_mixed_layer_angstrom": 0.0, "contact_atoms": 84, "contact_atoms_over_3.6_angstrom_from_the_semiconductors": 60, "structure_from_the_learned_potential": {"lattice_angstrom": [[6.478, 5.61, 0.0], [-8.097, 2.805, 0.0], [3.291, 1.826, 37.609]], "species": ["Ni", "Ni", "Ni", "Ni", "Ni", "Ni", "Ni", "Ni", "Ni", "Ni", "Ni", "Ni", "Ni", "Ni", "Ni", "Ni", "Ni", "Ni", "Ni", "Ni", "Ni", "Ni", "Ni", "Ni", "Zn", "Zn", "Zn", "Zn", "Zn", "Zn", "Zn", "O", "O", "O", "O", "O", "O", "O", "Zn", "Zn", "Zn", "Zn", "Zn", "Zn", "Zn", "O", "O", "O", "O", "O", "O", "O", "Zn", "Zn", "Zn", "Zn", "Zn", "Zn", "Zn", "O", "O", "O", "O", "O", "O", "O", "Zn", "Zn", "Zn", "Zn", "Zn", "Zn", "Zn", "O", "O", "O", "O", "O", "O", "O", "Zn", "Zn", "Zn", "Zn", "Zn", "Zn", "Zn", "O", "O", "O", "O", "O", "O", "O", "Zn", "Zn", "Zn", "Zn", "Zn", "Zn", "Zn", "O", "O", "O", "O", "O", "O", "O", "Zn", "Zn", "Zn", "Zn", "Zn", "Zn", "Zn", "O", "O", "O", "O", "O", "O", "O", "Zn", "Zn", "Zn", "Zn", "Zn", "Zn", "Zn", "O", "O", "O", "O", "O", "O", "O", "Zn", "Zn", "Zn", "Zn", "Zn", "Zn", "Zn", "O", "O", "O", "O", "O", "O", "O", "Ni", "Ni", "Ni", "Ni", "Ni", "Ni", "Ni", "Ni", "Ni", "Ni", "Ni", "Ni", "Ni", "Ni", "Ni", "Ni", "Ni", "Ni", "Ni", "Ni", "Ni", "Ni", "Ni", "Ni", "Ni", "Ni", "Ni", "Ni", "Ni", "Ni", "Ni", "Ni", "Ni", "Ni", "Ni", "Ni", "Ni", "Ni", "Ni", "Ni", "Ni", "Ni", "Ni", "Ni", "Ni", "Ni", "Ni", "Ni", "Ni", "Ni", "Ni", "Ni", "Ni", "Ni", "Ni", "Ni", "Ni", "Ni", "Ni", "Ni"], "cartesian_positions_angstrom": [[1.85, 7.021, -15.075], [-6.267, 3.293, -15.076], [-3.817, 3.773, -15.071], [-0.58, 6.558, -15.029], [2.646, 2.822, -15.024], [-2.204, 1.899, -15.023], [3.466, 5.151, -15.001], [5.879, 5.633, -15.002], [-3.005, 6.105, -14.999], [1.037, 4.677, -14.989], [0.208, 2.362, -14.987], [-1.382, 4.238, -14.984], [-4.903, 2.823, -13.179], [-0.828, 7.955, -13.094], [3.191, 6.59, -13.086], [-4.114, 5.146, -13.082], [0.796, 6.112, -13.083], [1.574, 1.854, -13.079], [-2.503, 3.309, -13.07], [2.389, 4.219, -13.001], [-1.654, 5.636, -12.999], [-0.86, 1.421, -12.999], [4.816, 4.694, -12.981], [-0.043, 3.759, -12.943], [-3.202, 5.645, -10.836], [3.241, 5.571, -10.835], [-0.044, 0.035, -10.829], [-1.595, 2.794, -10.823], [1.63, 2.848, -10.819], [-0.037, 5.608, -10.816], [-4.854, 2.813, -10.748], [1.612, 6.531, -10.135], [-6.491, 3.766, -10.135], [-3.216, 3.756, -10.134], [0.0, 3.749, -10.104], [-1.614, 6.581, -10.099], [-1.646, 0.943, -10.098], [3.257, 3.732, -10.095], [1.62, 6.542, -8.146], [-3.23, 3.751, -8.146], [-6.484, 3.751, -8.146], [0.001, 3.746, -8.121], [-1.625, 0.942, -8.12], [-1.617, 6.557, -8.12], [3.243, 3.742, -8.118], [-4.857, 2.812, -7.536], [0.002, 5.618, -7.51], [1.62, 2.81, -7.509], [-1.62, 2.814, -7.509], [0.001, 0.014, -7.508], [3.234, 5.615, -7.507], [-3.233, 5.614, -7.507], [-4.858, 2.808, -5.549], [-3.238, 5.611, -5.527], [-1.622, 2.809, -5.529], [0.001, 5.614, -5.53], [0.001, 0.005, -5.528], [1.619, 2.806, -5.529], [3.236, 5.614, -5.527], [-6.474, 3.742, -4.908], [3.239, 3.743, -4.906], [-3.243, 3.741, -4.908], [-1.619, 6.549, -4.906], [-1.62, 0.939, -4.906], [0.0, 3.744, -4.907], [1.619, 6.553, -4.908], [-6.478, 3.74, -2.929], [3.239, 3.74, -2.929], [-3.239, 3.74, -2.929], [-1.619, 6.545, -2.929], [-1.619, 0.935, -2.929], [0.0, 3.74, -2.929], [1.619, 6.545, -2.929], [-4.858, 2.805, -2.296], [-3.239, 5.61, -2.296], [-1.619, 2.805, -2.296], [0.0, 5.61, -2.296], [0.0, 0.0, -2.296], [1.619, 2.805, -2.296], [3.239, 5.61, -2.296], [-4.858, 2.805, -0.316], [-3.239, 5.61, -0.316], [-1.619, 2.805, -0.316], [0.0, 5.61, -0.316], [0.0, 0.0, -0.316], [1.619, 2.805, -0.316], [3.239, 5.61, -0.316], [-6.478, 3.74, 0.316], [3.239, 3.74, 0.316], [-3.239, 3.74, 0.316], [-1.619, 6.545, 0.316], [-1.619, 0.935, 0.316], [0.0, 3.74, 0.316], [1.619, 6.545, 0.316], [-6.478, 3.74, 2.296], [3.239, 3.74, 2.296], [-3.239, 3.74, 2.296], [-1.619, 6.545, 2.296], [-1.619, 0.935, 2.296], [0.0, 3.74, 2.296], [1.619, 6.545, 2.296], [-4.858, 2.805, 2.929], [-3.239, 5.61, 2.929], [-1.619, 2.805, 2.929], [0.0, 5.61, 2.929], [0.0, 0.0, 2.929], [1.619, 2.805, 2.929], [3.239, 5.61, 2.929], [-4.85, 2.795, 4.902], [-3.239, 5.607, 4.898], [-1.623, 2.801, 4.898], [-0.001, 5.603, 4.898], [-0.012, -0.01, 4.902], [1.618, 2.812, 4.902], [3.237, 5.606, 4.897], [-6.479, 3.736, 5.496], [3.244, 3.741, 5.547], [-3.236, 3.743, 5.548], [-1.618, 6.534, 5.548], [-1.628, 0.935, 5.547], [-0.009, 3.737, 5.547], [1.618, 6.533, 5.547], [-6.48, 3.732, 7.451], [-1.646, 0.939, 7.513], [1.619, 6.51, 7.513], [3.26, 3.747, 7.513], [-0.034, 3.726, 7.513], [-1.6, 6.513, 7.514], [-3.23, 3.763, 7.514], [-4.858, 2.796, 8.077], [1.618, 2.801, 8.077], [-1.624, 8.407, 8.078], [0.012, 5.582, 8.204], [-3.229, 5.624, 8.204], [-1.645, 2.797, 8.204], [3.238, 5.603, 8.208], [-4.857, 2.822, 10.021], [1.59, 2.778, 10.02], [-1.596, 8.384, 10.022], [3.238, 5.596, 10.185], [-1.694, 2.772, 10.182], [0.055, 5.543, 10.182], [-3.221, 5.67, 10.183], [-6.479, 3.727, 10.598], [-3.312, 3.788, 10.749], [-1.531, 6.564, 10.75], [-0.018, 3.634, 10.752], [3.16, 3.704, 10.76], [1.638, 6.609, 10.761], [-1.564, 0.869, 10.764], [-6.475, 3.726, 12.489], [-0.911, 6.964, 12.569], [0.025, 2.897, 12.57], [-3.964, 4.122, 12.571], [-0.891, 0.536, 12.578], [-4.886, 1.741, 12.579], [2.547, 3.289, 12.578], [0.816, 5.11, 12.793], [-3.222, 6.541, 12.793], [-2.444, 2.328, 12.793], [-1.617, 4.66, 12.826], [3.242, 5.594, 12.851], [-5.141, 3.241, 14.525], [-7.562, 2.81, 14.525], [1.372, 2.318, 14.524], [-4.317, 5.557, 14.634], [-1.046, 1.872, 14.634], [0.51, 6.547, 14.635], [-0.258, 4.173, 14.707], [-2.718, 3.722, 14.707], [-1.878, 6.079, 14.707], [2.171, 4.622, 14.708], [-3.544, 1.394, 14.708], [4.616, 5.153, 14.708], [1.882, 6.053, 16.652], [-1.353, 3.248, 16.652], [-3.803, 2.795, 16.636], [-6.208, 2.328, 16.588], [-2.137, 7.48, 16.637], [-0.53, 5.591, 16.652], [-2.97, 5.132, 16.651], [-5.402, 4.652, 16.587], [0.279, 1.383, 16.588], [-2.159, 0.928, 16.652], [3.521, 4.185, 16.652], [1.087, 3.696, 16.637], [-4.858, 1.854, 18.62], [-1.617, 4.655, 18.62], [-4.056, 4.194, 18.614], [-6.475, 3.721, 18.6], [-0.802, 0.448, 18.62], [-0.796, 6.998, 18.616], [-3.233, 6.532, 18.626], [2.429, 3.248, 18.62], [0.002, 2.774, 18.615], [-2.434, 2.316, 18.625], [3.242, 5.59, 18.636], [0.817, 5.117, 18.626], [-5.126, 3.256, 20.611], [-1.883, 6.061, 20.585], [-4.327, 5.596, 20.604], [1.349, 2.313, 20.612], [-1.076, 1.834, 20.605], [-7.548, 2.782, 20.613], [4.589, 5.119, 20.619], [2.164, 4.657, 20.62], [-0.261, 4.183, 20.586], [-2.7, 3.716, 20.583], [-3.502, 1.377, 20.618], [0.557, 6.531, 20.607]]}, "structure_relaxed_in_r2scan": {"lattice_angstrom": [[6.478, 5.61, 0.0], [-8.097, 2.805, 0.0], [3.291, 1.803, 37.77]], "species": ["Ni", "Ni", "Ni", "Ni", "Ni", "Ni", "Ni", "Ni", "Ni", "Ni", "Ni", "Ni", "Ni", "Ni", "Ni", "Ni", "Ni", "Ni", "Ni", "Ni", "Ni", "Ni", "Ni", "Ni", "Zn", "Zn", "Zn", "Zn", "Zn", "Zn", "Zn", "O", "O", "O", "O", "O", "O", "O", "Zn", "Zn", "Zn", "Zn", "Zn", "Zn", "Zn", "O", "O", "O", "O", "O", "O", "O", "Zn", "Zn", "Zn", "Zn", "Zn", "Zn", "Zn", "O", "O", "O", "O", "O", "O", "O", "Zn", "Zn", "Zn", "Zn", "Zn", "Zn", "Zn", "O", "O", "O", "O", "O", "O", "O", "Zn", "Zn", "Zn", "Zn", "Zn", "Zn", "Zn", "O", "O", "O", "O", "O", "O", "O", "Zn", "Zn", "Zn", "Zn", "Zn", "Zn", "Zn", "O", "O", "O", "O", "O", "O", "O", "Zn", "Zn", "Zn", "Zn", "Zn", "Zn", "Zn", "O", "O", "O", "O", "O", "O", "O", "Zn", "Zn", "Zn", "Zn", "Zn", "Zn", "Zn", "O", "O", "O", "O", "O", "O", "O", "Zn", "Zn", "Zn", "Zn", "Zn", "Zn", "Zn", "O", "O", "O", "O", "O", "O", "O", "Ni", "Ni", "Ni", "Ni", "Ni", "Ni", "Ni", "Ni", "Ni", "Ni", "Ni", "Ni", "Ni", "Ni", "Ni", "Ni", "Ni", "Ni", "Ni", "Ni", "Ni", "Ni", "Ni", "Ni", "Ni", "Ni", "Ni", "Ni", "Ni", "Ni", "Ni", "Ni", "Ni", "Ni", "Ni", "Ni", "Ni", "Ni", "Ni", "Ni", "Ni", "Ni", "Ni", "Ni", "Ni", "Ni", "Ni", "Ni", "Ni", "Ni", "Ni", "Ni", "Ni", "Ni", "Ni", "Ni", "Ni", "Ni", "Ni", "Ni"], "cartesian_positions_angstrom": [[1.848, 7.027, -15.118], [-6.259, 3.295, -15.117], [-3.816, 3.768, -15.115], [-0.582, 6.56, -15.088], [2.65, 2.828, -15.085], [-2.199, 1.897, -15.083], [3.466, 5.157, -15.061], [5.886, 5.634, -15.063], [-3.006, 6.102, -15.062], [1.036, 4.686, -15.06], [0.217, 2.365, -15.059], [-1.383, 4.234, -15.058], [-4.902, 2.824, -13.183], [-0.834, 7.959, -13.125], [3.191, 6.581, -13.119], [-4.105, 5.15, -13.116], [0.787, 6.114, -13.119], [1.581, 1.861, -13.116], [-2.497, 3.3, -13.11], [2.392, 4.219, -13.054], [-1.657, 5.639, -13.054], [-0.86, 1.416, -13.054], [4.816, 4.692, -13.033], [-0.042, 3.758, -13.017], [-3.206, 5.637, -10.832], [3.235, 5.577, -10.831], [-0.037, 0.033, -10.824], [-1.603, 2.789, -10.819], [1.634, 2.843, -10.815], [-0.036, 5.613, -10.813], [-4.857, 2.811, -10.723], [1.611, 6.529, -10.122], [-6.494, 3.764, -10.122], [-3.217, 3.755, -10.121], [-0.001, 3.746, -10.106], [-1.617, 6.579, -10.095], [-1.647, 0.938, -10.094], [3.257, 3.732, -10.093], [1.618, 6.539, -8.145], [-3.229, 3.751, -8.144], [-6.487, 3.752, -8.145], [-0.001, 3.746, -8.132], [-1.626, 0.94, -8.126], [-1.62, 6.557, -8.126], [3.243, 3.743, -8.125], [-4.859, 2.811, -7.528], [-0.002, 5.615, -7.504], [1.618, 2.812, -7.503], [-1.619, 2.811, -7.502], [-0.001, 0.012, -7.5], [3.234, 5.613, -7.499], [-3.235, 5.613, -7.499], [-4.858, 2.809, -5.549], [-3.238, 5.612, -5.527], [-1.62, 2.81, -5.53], [0.001, 5.614, -5.53], [0.001, 0.005, -5.528], [1.619, 2.808, -5.53], [3.237, 5.614, -5.527], [-6.474, 3.742, -4.903], [3.238, 3.743, -4.9], [-3.242, 3.741, -4.902], [-1.619, 6.549, -4.9], [-1.62, 0.939, -4.9], [-0.0, 3.744, -4.901], [1.618, 6.553, -4.902], [-6.478, 3.74, -2.929], [3.239, 3.74, -2.929], [-3.239, 3.74, -2.929], [-1.619, 6.545, -2.929], [-1.619, 0.935, -2.929], [0.0, 3.74, -2.929], [1.619, 6.545, -2.929], [-4.858, 2.805, -2.296], [-3.239, 5.61, -2.296], [-1.619, 2.805, -2.296], [0.0, 5.61, -2.296], [0.0, 0.0, -2.296], [1.619, 2.805, -2.296], [3.239, 5.61, -2.296], [-4.858, 2.805, -0.316], [-3.239, 5.61, -0.316], [-1.619, 2.805, -0.316], [0.0, 5.61, -0.316], [0.0, 0.0, -0.316], [1.619, 2.805, -0.316], [3.239, 5.61, -0.316], [-6.478, 3.74, 0.316], [3.239, 3.74, 0.316], [-3.239, 3.74, 0.316], [-1.619, 6.545, 0.316], [-1.619, 0.935, 0.316], [0.0, 3.74, 0.316], [1.619, 6.545, 0.316], [-6.478, 3.74, 2.296], [3.239, 3.74, 2.296], [-3.239, 3.74, 2.296], [-1.619, 6.545, 2.296], [-1.619, 0.935, 2.296], [0.0, 3.74, 2.296], [1.619, 6.545, 2.296], [-4.858, 2.805, 2.929], [-3.239, 5.61, 2.929], [-1.619, 2.805, 2.929], [0.0, 5.61, 2.929], [0.0, 0.0, 2.929], [1.619, 2.805, 2.929], [3.239, 5.61, 2.929], [-4.854, 2.8, 4.897], [-3.238, 5.608, 4.893], [-1.621, 2.804, 4.893], [-0.0, 5.606, 4.893], [-0.005, -0.005, 4.898], [1.619, 2.808, 4.898], [3.238, 5.608, 4.892], [-6.478, 3.738, 5.507], [3.243, 3.74, 5.531], [-3.236, 3.741, 5.533], [-1.618, 6.538, 5.533], [-1.624, 0.936, 5.531], [-0.005, 3.738, 5.533], [1.619, 6.537, 5.531], [-6.478, 3.735, 7.47], [-1.634, 0.937, 7.495], [1.619, 6.524, 7.495], [3.251, 3.743, 7.495], [-0.018, 3.731, 7.498], [-1.608, 6.526, 7.498], [-3.234, 3.752, 7.498], [-4.854, 2.795, 8.083], [1.62, 2.806, 8.082], [-1.626, 8.408, 8.082], [0.007, 5.593, 8.16], [-3.233, 5.617, 8.159], [-1.634, 2.799, 8.16], [3.238, 5.605, 8.161], [-4.857, 2.811, 10.04], [1.606, 2.792, 10.039], [-1.609, 8.401, 10.039], [3.239, 5.604, 10.128], [-1.651, 2.786, 10.13], [0.025, 5.583, 10.13], [-3.235, 5.636, 10.129], [-6.478, 3.732, 10.581], [-3.279, 3.764, 10.727], [-1.575, 6.558, 10.726], [-0.007, 3.684, 10.727], [3.196, 3.726, 10.742], [1.633, 6.577, 10.744], [-1.592, 0.896, 10.743], [-6.478, 3.735, 12.549], [-0.898, 6.977, 12.61], [0.017, 2.891, 12.609], [-3.979, 4.144, 12.611], [-0.882, 0.524, 12.624], [-4.874, 1.771, 12.622], [2.52, 3.299, 12.622], [0.813, 5.131, 12.777], [-3.234, 6.544, 12.778], [-2.436, 2.334, 12.779], [-1.619, 4.67, 12.808], [3.238, 5.605, 12.842], [-5.14, 3.262, 14.599], [-7.553, 2.81, 14.6], [1.358, 2.322, 14.601], [-4.326, 5.574, 14.665], [-1.05, 1.87, 14.665], [0.519, 6.557, 14.665], [-0.264, 4.189, 14.71], [-2.711, 3.735, 14.711], [-1.881, 6.081, 14.712], [2.16, 4.644, 14.714], [-3.53, 1.407, 14.715], [4.609, 5.15, 14.715], [1.887, 6.059, 16.696], [-1.347, 3.25, 16.693], [-3.79, 2.792, 16.675], [-6.206, 2.325, 16.659], [-2.146, 7.471, 16.675], [-0.533, 5.593, 16.696], [-2.97, 5.128, 16.695], [-5.4, 4.654, 16.659], [0.278, 1.382, 16.66], [-2.155, 0.921, 16.698], [3.514, 4.187, 16.694], [1.085, 3.708, 16.672], [-4.857, 1.849, 18.683], [-1.616, 4.65, 18.683], [-4.052, 4.186, 18.68], [-6.474, 3.716, 18.676], [-0.802, 0.444, 18.684], [-0.799, 6.992, 18.682], [-3.233, 6.525, 18.686], [2.431, 3.245, 18.682], [0.004, 2.773, 18.679], [-2.43, 2.313, 18.685], [3.242, 5.586, 18.69], [0.816, 5.113, 18.687], [-5.123, 3.242, 20.687], [-1.883, 6.048, 20.673], [-4.321, 5.582, 20.689], [1.353, 2.303, 20.688], [-1.074, 1.827, 20.689], [-7.549, 2.771, 20.688], [4.591, 5.108, 20.69], [2.166, 4.644, 20.69], [-0.261, 4.171, 20.673], [-2.697, 3.705, 20.671], [-3.502, 1.367, 20.689], [0.554, 6.516, 20.69]]}}, {"contact_face": "(111)", "contact_strains_percent": [-0.4, -0.4], "area_angstrom2": 36.3, "formula": "Ni49O36Zn36", "electron_barrier_eV": -0.02, "hole_barrier_eV": 2.52, "interface_energy_J_per_m2": 1.72, "rough_electron_barrier_at_the_opposite_face_eV": 0.88, "k_mesh": [6, 6, 1], "largest_force_eV_per_angstrom": 0.133, "relaxation_settled": true, "thickest_mixed_layer_angstrom": 0.0, "contact_atoms": 49, "contact_atoms_over_3.6_angstrom_from_the_semiconductors": 35, "structure_from_the_learned_potential": {"lattice_angstrom": [[6.478, 0.0, 0.0], [3.239, 5.61, 0.0], [-1.589, -0.602, 37.703]], "species": ["Ni", "Ni", "Ni", "Ni", "Ni", "Ni", "Ni", "Ni", "Ni", "Ni", "Ni", "Ni", "Ni", "Ni", "Zn", "Zn", "Zn", "Zn", "O", "O", "O", "O", "Zn", "Zn", "Zn", "Zn", "O", "O", "O", "O", "Zn", "Zn", "Zn", "Zn", "O", "O", "O", "O", "Zn", "Zn", "Zn", "Zn", "O", "O", "O", "O", "Zn", "Zn", "Zn", "Zn", "O", "O", "O", "O", "Zn", "Zn", "Zn", "Zn", "O", "O", "O", "O", "Zn", "Zn", "Zn", "Zn", "O", "O", "O", "O", "Zn", "Zn", "Zn", "Zn", "O", "O", "O", "O", "Zn", "Zn", "Zn", "Zn", "O", "O", "O", "O", "Ni", "Ni", "Ni", "Ni", "Ni", "Ni", "Ni", "Ni", "Ni", "Ni", "Ni", "Ni", "Ni", "Ni", "Ni", "Ni", "Ni", "Ni", "Ni", "Ni", "Ni", "Ni", "Ni", "Ni", "Ni", "Ni", "Ni", "Ni", "Ni", "Ni", "Ni", "Ni", "Ni", "Ni", "Ni"], "cartesian_positions_angstrom": [[3.105, 1.811, -15.087], [4.972, 0.207, -15.054], [0.788, 0.996, -15.052], [3.56, 4.22, -15.048], [5.883, 5.004, -15.038], [5.425, 2.615, -15.023], [7.727, 3.418, -15.024], [3.586, 0.492, -13.131], [1.723, 2.05, -13.112], [4.0, 2.878, -13.102], [4.507, 5.271, -13.045], [5.886, 1.284, -13.031], [8.652, 4.486, -13.021], [6.346, 3.682, -12.971], [9.704, 5.612, -10.849], [4.902, 2.78, -10.82], [8.115, 2.869, -10.81], [6.425, 5.599, -10.783], [1.593, 0.975, -10.126], [3.279, 3.747, -10.12], [4.84, 0.917, -10.12], [6.479, 3.744, -10.092], [3.25, 3.746, -8.139], [1.611, 0.949, -8.143], [4.856, 0.934, -8.138], [6.478, 3.743, -8.108], [3.229, 0.01, -7.515], [1.628, 2.816, -7.512], [4.86, 2.802, -7.509], [9.716, 5.616, -7.514], [-0.001, 0.003, -5.533], [1.622, 2.808, -5.53], [3.235, 0.005, -5.533], [4.857, 2.805, -5.528], [4.857, 0.936, -4.906], [6.478, 3.744, -4.909], [1.618, 0.94, -4.906], [3.24, 3.744, -4.906], [4.858, 0.935, -2.929], [6.478, 3.74, -2.929], [1.619, 0.935, -2.929], [3.239, 3.74, -2.929], [0.0, 0.0, -2.296], [1.619, 2.805, -2.296], [3.239, 0.0, -2.296], [4.858, 2.805, -2.296], [0.0, 0.0, -0.316], [1.619, 2.805, -0.316], [3.239, 0.0, -0.316], [4.858, 2.805, -0.316], [4.858, 0.935, 0.316], [6.478, 3.74, 0.316], [1.619, 0.935, 0.316], [3.239, 3.74, 0.316], [4.858, 0.935, 2.296], [6.478, 3.74, 2.296], [1.619, 0.935, 2.296], [3.239, 3.74, 2.296], [0.0, 0.0, 2.929], [1.619, 2.805, 2.929], [3.239, 0.0, 2.929], [4.858, 2.805, 2.929], [-0.008, -0.004, 4.899], [1.623, 2.802, 4.897], [3.24, -0.013, 4.903], [4.855, 2.808, 4.899], [4.854, 0.939, 5.536], [6.481, 3.727, 5.546], [1.617, 0.93, 5.522], [3.238, 3.739, 5.551], [1.613, 0.92, 7.481], [4.844, 0.96, 7.5], [6.494, 3.697, 7.515], [3.237, 3.743, 7.52], [6.474, 5.588, 8.094], [6.461, 0.016, 8.139], [1.641, 2.771, 8.178], [4.853, 2.818, 8.193], [6.469, 5.535, 10.038], [6.419, 0.074, 10.094], [1.697, 2.712, 10.149], [4.838, 2.859, 10.171], [4.761, 0.96, 10.685], [6.559, 3.687, 10.681], [3.209, 3.83, 10.772], [1.636, 0.816, 10.79], [4.357, 0.699, 12.553], [6.992, 3.889, 12.547], [2.921, 4.585, 12.585], [5.194, 5.58, 12.585], [6.59, 1.489, 12.772], [2.439, 2.291, 12.784], [4.752, 3.08, 12.819], [8.002, 4.939, 14.559], [5.694, 4.186, 14.647], [2.928, 0.931, 14.648], [0.593, 0.116, 14.651], [7.513, 2.562, 14.697], [5.214, 1.728, 14.706], [3.358, 3.346, 14.722], [1.52, 1.205, 16.66], [3.829, 2.004, 16.682], [6.139, 2.814, 16.676], [4.302, 4.416, 16.668], [8.449, 3.618, 16.663], [6.619, 5.216, 16.635], [5.686, 0.395, 16.649], [2.44, 2.276, 18.667], [4.755, 3.077, 18.675], [7.067, 3.881, 18.658], [5.224, 5.482, 18.657], [2.908, 4.677, 18.658], [4.298, 0.671, 18.656], [6.606, 1.471, 18.664], [3.366, 3.342, 20.67], [5.682, 4.146, 20.667], [7.996, 4.946, 20.649], [2.912, 0.942, 20.657], [0.592, 0.132, 20.654], [5.218, 1.741, 20.672], [7.525, 2.547, 20.658]]}, "structure_relaxed_in_r2scan": {"lattice_angstrom": [[6.478, 0.0, 0.0], [3.239, 5.61, 0.0], [-1.607, -0.543, 37.835]], "species": ["Ni", "Ni", "Ni", "Ni", "Ni", "Ni", "Ni", "Ni", "Ni", "Ni", "Ni", "Ni", "Ni", "Ni", "Zn", "Zn", "Zn", "Zn", "O", "O", "O", "O", "Zn", "Zn", "Zn", "Zn", "O", "O", "O", "O", "Zn", "Zn", "Zn", "Zn", "O", "O", "O", "O", "Zn", "Zn", "Zn", "Zn", "O", "O", "O", "O", "Zn", "Zn", "Zn", "Zn", "O", "O", "O", "O", "Zn", "Zn", "Zn", "Zn", "O", "O", "O", "O", "Zn", "Zn", "Zn", "Zn", "O", "O", "O", "O", "Zn", "Zn", "Zn", "Zn", "O", "O", "O", "O", "Zn", "Zn", "Zn", "Zn", "O", "O", "O", "O", "Ni", "Ni", "Ni", "Ni", "Ni", "Ni", "Ni", "Ni", "Ni", "Ni", "Ni", "Ni", "Ni", "Ni", "Ni", "Ni", "Ni", "Ni", "Ni", "Ni", "Ni", "Ni", "Ni", "Ni", "Ni", "Ni", "Ni", "Ni", "Ni", "Ni", "Ni", "Ni", "Ni", "Ni", "Ni"], "cartesian_positions_angstrom": [[3.106, 1.803, -15.13], [4.97, 0.199, -15.098], [0.791, 0.992, -15.098], [3.562, 4.212, -15.096], [5.881, 5.0, -15.084], [5.426, 2.606, -15.07], [7.733, 3.411, -15.078], [3.578, 0.504, -13.156], [1.727, 2.078, -13.144], [4.013, 2.887, -13.136], [4.509, 5.289, -13.084], [5.892, 1.298, -13.074], [8.653, 4.501, -13.063], [6.348, 3.697, -13.043], [9.703, 5.61, -10.865], [4.894, 2.778, -10.824], [8.12, 2.854, -10.81], [6.431, 5.598, -10.79], [1.593, 0.963, -10.121], [3.276, 3.747, -10.114], [4.841, 0.913, -10.116], [6.481, 3.737, -10.094], [3.247, 3.744, -8.149], [1.607, 0.943, -8.154], [4.854, 0.929, -8.15], [6.475, 3.738, -8.126], [3.227, 0.005, -7.509], [1.625, 2.811, -7.506], [4.858, 2.798, -7.502], [9.714, 5.612, -7.504], [0.002, 0.003, -5.537], [1.624, 2.808, -5.537], [3.238, 0.004, -5.539], [4.86, 2.805, -5.534], [4.858, 0.935, -4.898], [6.48, 3.743, -4.9], [1.62, 0.939, -4.898], [3.242, 3.742, -4.898], [4.858, 0.935, -2.929], [6.478, 3.74, -2.929], [1.619, 0.935, -2.929], [3.239, 3.74, -2.929], [0.0, 0.0, -2.296], [1.619, 2.805, -2.296], [3.239, 0.0, -2.296], [4.858, 2.805, -2.296], [0.0, 0.0, -0.316], [1.619, 2.805, -0.316], [3.239, 0.0, -0.316], [4.858, 2.805, -0.316], [4.858, 0.935, 0.316], [6.478, 3.74, 0.316], [1.619, 0.935, 0.316], [3.239, 3.74, 0.316], [4.858, 0.935, 2.296], [6.478, 3.74, 2.296], [1.619, 0.935, 2.296], [3.239, 3.74, 2.296], [0.0, 0.0, 2.929], [1.619, 2.805, 2.929], [3.239, 0.0, 2.929], [4.858, 2.805, 2.929], [-0.004, -0.005, 4.899], [1.626, 2.797, 4.899], [3.243, -0.012, 4.903], [4.862, 2.801, 4.9], [4.857, 0.932, 5.531], [6.484, 3.727, 5.534], [1.62, 0.925, 5.519], [3.242, 3.736, 5.532], [1.614, 0.908, 7.487], [4.846, 0.935, 7.506], [6.493, 3.703, 7.509], [3.241, 3.734, 7.505], [6.471, 5.583, 8.1], [6.467, -0.004, 8.13], [1.64, 2.77, 8.137], [4.857, 2.802, 8.145], [6.464, 5.55, 10.067], [6.439, 0.024, 10.102], [1.682, 2.736, 10.11], [4.862, 2.823, 10.124], [4.793, 0.94, 10.663], [6.544, 3.686, 10.659], [3.237, 3.769, 10.757], [1.621, 0.86, 10.763], [4.363, 0.69, 12.603], [7.009, 3.854, 12.598], [2.92, 4.592, 12.651], [5.218, 5.527, 12.665], [6.62, 1.454, 12.774], [2.458, 2.261, 12.78], [4.748, 3.083, 12.818], [7.998, 4.936, 14.645], [5.697, 4.158, 14.696], [2.935, 0.921, 14.688], [0.594, 0.109, 14.695], [7.536, 2.55, 14.702], [5.23, 1.724, 14.704], [3.366, 3.337, 14.742], [1.521, 1.216, 16.708], [3.838, 2.017, 16.718], [6.15, 2.825, 16.713], [4.296, 4.428, 16.717], [8.456, 3.625, 16.701], [6.612, 5.228, 16.698], [5.681, 0.417, 16.703], [2.439, 2.302, 18.722], [4.756, 3.102, 18.73], [7.068, 3.904, 18.716], [5.221, 5.505, 18.721], [2.905, 4.703, 18.719], [4.293, 0.699, 18.718], [6.604, 1.496, 18.719], [3.35, 3.376, 20.736], [5.665, 4.181, 20.738], [7.98, 4.98, 20.72], [2.898, 0.977, 20.73], [0.576, 0.168, 20.729], [5.205, 1.776, 20.738], [7.511, 2.581, 20.726]]}}], "notes_on_the_results": {"notes": ["at electron barriers under 0.37 eV the Fermi level is inside r²SCAN's own conduction band, whose electrons may hold the barrier up", "the learned potential has no spin; in r²SCAN the moments were started parallel, and some may have turned over; no other start was tried, though another order may lie lower, and the real crystal may be antiferromagnetic or nonmagnetic"]}, "run_times": ["structure search with the learned potential PET-MAD, 2 runs (121 to 210 atoms): 521 to 789 s each on 16 vCPUs (AMD EPYC, Intel Xeon).", "r²SCAN relaxation in our DFT code, 2 runs (121 to 210 atoms): 355 to 1,026 s each on 16 vCPUs (AMD EPYC).", "r²SCAN single point in our DFT code (210 atoms): 8,318 s on 60 vCPUs (AMD EPYC).", "r²SCAN single point in our DFT code (121 atoms): 743 s on 60 vCPUs (Intel Xeon).", "r²SCAN relaxation of the bulk contact, strained and unstrained, in our DFT code, 2 runs (1 atoms): 15 to 40 s each on 4 vCPUs (AMD EPYC, Intel Xeon)."]}